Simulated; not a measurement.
{"title": "O₃ breaking its O–O bond, on a free monolayer of WSe₂", "sort": "an etchant's dissociation", "process": "chemical etching, by neutral molecules or atoms in a vacuum, with no ions, light or solvent", "equation": "the surface + O₃(g) → O (on 1 Se) + O₂ (near the surface, with no covalent bond to it)", "notation": "A star marks an atom that is bound to the rest of the solid, a dot a dangling bond, and (g) one molecule or atom in the gas.", "surface": "a free monolayer of WSe₂.", "molecules": ["O₃, ozone"], "series": [{"series": "A molecule breaks one of its bonds on a bare surface (the surface: a free monolayer of WSe₂)", "what_changes": "the etchant", "here": "O₃"}, {"series": "A molecule breaks one of its bonds on a bare surface (the etchant: O₃)", "what_changes": "the surface and its site", "here": "a free monolayer of WSe₂"}], "method": {"slab": "The sheet has the bulk crystal's lattice, and one atom is held so that it can't drift. For this record DFT relaxed all but the 1 held atoms of the slab's 48 (W₁₆Se₃₂), in a periodic cell of 13.20 by 13.20 Å at 120° (1.51 nm²) that is 20 Å high.", "dft": "Plane-wave PAW DFT, with a cutoff of 540 eV (around which the plane waves fade out), a 2×2 mesh of k-points shifted from Γ by 0.5 and 0.5 of a step, Gaussian smearing of 0.01 eV and a dipole correction. Each gas is one molecule in a box, at the same cutoff. Structures were converged on r²SCAN+rVV10's own forces, to 0.03 eV/Å unless a doubt says otherwise, by our optimiser, in which a learned potential only chooses the next point. Each energy is then a single point with a search for lower electronic states, magnetic ones included. The values in HSE06-D3(BJ), rev-vdW-DF2 and RPBE are such single points on r²SCAN+rVV10's structures, and not those methods' own minima or saddles. RPBE has no dispersion term, so can put a state that dispersion binds, as it does a large adsorbed molecule, far too high.", "search": "Paths were searched with the potential PET-MAD (PET-MAD-S 1.6, learned from r²SCAN without spin), with D3(BJ) added. From 2 choices of reacting atoms it relaxed 112 poses with the bonds half made, tried to climb from 16 of them to saddles, and drove the bonds from 10 other starts, and found 14 paths, repeats included. The choices were of these sorts: with only O drawn to Se; with O drawn to Se and O to Se. 8 of the lowest paths were then tried in DFT. The record gives one that runs downhill from the gas if there is one, and otherwise the lowest, preferring those without side reactions. Each saddle has a negative curvature in DFT, and was followed down on both sides. A lower path, or another reaction altogether, may exist. Any barrier between the gas and the path's start wasn't searched for in DFT. Beside those counts, a second search from 40 new starts, with another learned potential, offered DFT two further paths. The lowest product was sought from poses of the whole gas, and then by 490 relaxations in another learned potential, with the fragments set down at random sites or as in like cases' products. DFT relaxed 5 of the forms that those searches gave. The times that are listed leave out those searches' runs on the potentials.", "zero_point_terms": "They are harmonic, from the vibrations of 10 atoms at and around the reacting bonds, with all the others held."}, "known_errors": ["This sort of step hasn't been checked against measurements. Where 17 saddles from the same search were set against experiments, mostly for small molecules on silicon and metals, r²SCAN+rVV10's energy from the gas was off by 0.38 eV on average (70% of their mean size), and too low in 16.", "In a random 44 steps with a whole barrier, a harder search from another seed moved that by a mean 0.04 eV (3%), and lowered no highest saddle by over 0.05 eV, but in two it found only a barrier 0.3 or 0.5 eV (5 or 48%) higher. Of eight with a partial or stray path, it lowered one by 1.05 eV (75% of those barriers' mean). Of 11 with no barrier, it gave a saddle in one. ", "Energies are electronic ones, extrapolated to no smearing, with no zero-point, thermal or entropy terms and no spin–orbit coupling. They hold for this slab and coverage, and the slab's size wasn't varied for this case.", "The usual search tries only some starts, at nearby pairs of sites, so for a dissociation it can miss a much easier route, such as an attack from another side or by a farther atom."], "doubts": ["Some of these results are doubtful; see the notes after them."], "reacting_bonds": {"mechanism_searched": "One O–O bond parts. The halves were drawn towards open atoms of the surface, but are free to end anywhere, or to part further.", "site_and_mechanism": "with O drawn to Se and O to Se", "bonds_to_break": ["O49–O50"], "pairs_that_the_search_drew_together": ["Se33–O49", "Se34–O50"]}, "outcome": "One saddle was found on the path. DFT also met a lower product, in which one of the gas's atoms lies under the surface, for a reaction energy of -2.25 eV in r²SCAN+rVV10.", "values": [{"quantity": "barrier", "definition": "The energy of the saddle less that of the path's start.", "eV": {"r²SCAN+rVV10": 0.7, "HSE06-D3(BJ)": 0.9, "rev-vdW-DF2": 0.67, "RPBE": 0.72}, "agreement": "The slab's 3 methods with dispersion span 0.23 eV, or 33% of r²SCAN+rVV10's value.", "zero_point_term_to_add_eV": {"r²SCAN+rVV10": -0.05}}, {"quantity": "saddle's energy from the gas", "definition": "The energy of the saddle less that of the reactants apart. It's negative where the saddle lies below the gas's level.", "eV": {"r²SCAN+rVV10": 0.36, "HSE06-D3(BJ)": 0.71, "rev-vdW-DF2": 0.34, "RPBE": 0.76}, "agreement": "The slab's 3 methods with dispersion agree on the sign, and span 0.37 eV, or 103% of r²SCAN+rVV10's value. RPBE, without dispersion, has the same sign as r²SCAN+rVV10.", "zero_point_term_to_add_eV": {"r²SCAN+rVV10": -0.01}}, {"quantity": "reverse barrier", "definition": "The energy of the saddle less that of the path's end.", "eV": {"r²SCAN+rVV10": 1.84, "HSE06-D3(BJ)": 2.22, "rev-vdW-DF2": 1.36, "RPBE": 1.55}, "agreement": "The slab's 3 methods with dispersion span 0.86 eV, or 47% of r²SCAN+rVV10's value.", "zero_point_term_to_add_eV": {"r²SCAN+rVV10": -0.03}}, {"quantity": "largest rise", "definition": "Each method's own largest rise from one state to a later one, between the reactants and the products, among the states that it calculated. In r²SCAN+rVV10 it's from the path's start to the saddle.", "eV": {"r²SCAN+rVV10": 0.7, "HSE06-D3(BJ)": 0.9, "rev-vdW-DF2": 0.67, "RPBE": 0.76}, "agreement": "The slab's 3 methods with dispersion span 0.23 eV, or 33% of r²SCAN+rVV10's value.", "zero_point_term_to_add_eV": {"r²SCAN+rVV10": -0.05}}, {"quantity": "adsorption energy", "definition": "The energy of the path's start less that of the reactants apart. It's negative where the gas binds, before it reacts. Only places near the reacting sites were searched.", "eV": {"r²SCAN+rVV10": -0.33, "HSE06-D3(BJ)": -0.18, "rev-vdW-DF2": -0.33, "RPBE": 0.04}, "agreement": "The slab's 3 methods with dispersion agree on the sign, and span 0.15 eV, or 45% of r²SCAN+rVV10's value. RPBE, without dispersion, has the opposite sign to r²SCAN+rVV10.", "zero_point_term_to_add_eV": {"r²SCAN+rVV10": 0.04}}, {"quantity": "reaction energy", "definition": "The energy of the path's end less that of the reactants apart. It's negative where the step releases energy. The product is the minimum in which this path ends, and may not be the lowest.", "eV": {"r²SCAN+rVV10": -1.48, "HSE06-D3(BJ)": -1.5, "rev-vdW-DF2": -1.02, "RPBE": -0.79}, "agreement": "The slab's 3 methods with dispersion agree on the sign, and span 0.48 eV, or 32% of r²SCAN+rVV10's value. RPBE, without dispersion, has the same sign as r²SCAN+rVV10.", "zero_point_term_to_add_eV": {"r²SCAN+rVV10": 0.01}}], "rate_constants": {"about": "log₁₀ of rates in s⁻¹ over one saddle at one site, by harmonic transition-state theory. Each takes its method's energies, and r²SCAN+rVV10's quantum vibrations of the atoms that the zero-point terms cover, with those under 50 cm⁻¹ raised to that. The spread is that of the methods with dispersion. It isn't the whole error, since tunnelling, other paths, anharmonic motion and the other atoms' entropy are left out. None is given where a barrier is too low for the theory, or from a molecule that the method binds by under 3kT. They haven't been checked against measurements, and aren't rates of growth or etching.", "tables": [{"of": "From the gas over the saddle. It's for a free site and an ideal gas at 1 Torr, and holds while adsorbed molecules mostly desorb again. None is given where they would mostly fill the site.", "rates": [{"celsius": 25, "log10_per_second": {"r²SCAN+rVV10": -3.9, "HSE06-D3(BJ)": -9.8, "rev-vdW-DF2": -3.6, "RPBE": -10.6}, "spread_in_decades": 6.2}, {"celsius": 250, "log10_per_second": {"r²SCAN+rVV10": -0.9, "HSE06-D3(BJ)": -4.3, "rev-vdW-DF2": -0.7, "RPBE": -4.7}, "spread_in_decades": 3.6}, {"celsius": 600, "log10_per_second": {"r²SCAN+rVV10": 0.9, "HSE06-D3(BJ)": -1.1, "rev-vdW-DF2": 1.0, "RPBE": -1.4}, "spread_in_decades": 2.1}]}, {"of": "From the path's start over the saddle. The molecule can desorb instead, so this doesn't rank gases by how readily they react.", "rates": [{"celsius": 25, "log10_per_second": {"r²SCAN+rVV10": 1.6, "HSE06-D3(BJ)": -1.8, "rev-vdW-DF2": 2.0, "RPBE": null}, "spread_in_decades": 3.8}, {"celsius": 250, "log10_per_second": {"r²SCAN+rVV10": 6.5, "HSE06-D3(BJ)": 4.5, "rev-vdW-DF2": 6.7, "RPBE": null}, "spread_in_decades": 2.2}, {"celsius": 600, "log10_per_second": {"r²SCAN+rVV10": 9.1, "HSE06-D3(BJ)": null, "rev-vdW-DF2": 9.2, "RPBE": null}}]}, {"of": "Backwards from the path's end over the saddle.", "rates": [{"celsius": 25, "log10_per_second": {"r²SCAN+rVV10": -18.9, "HSE06-D3(BJ)": -25.2, "rev-vdW-DF2": -10.7, "RPBE": -13.9}, "spread_in_decades": 14.5}, {"celsius": 250, "log10_per_second": {"r²SCAN+rVV10": -5.7, "HSE06-D3(BJ)": -9.3, "rev-vdW-DF2": -1.0, "RPBE": -2.8}, "spread_in_decades": 8.3}, {"celsius": 600, "log10_per_second": {"r²SCAN+rVV10": 1.4, "HSE06-D3(BJ)": -0.8, "rev-vdW-DF2": 4.2, "RPBE": 3.1}, "spread_in_decades": 5.0}]}]}, "notes": ["A separate search over sites and conformers found no product of this equation alone that lies more than 0.05 eV below this path's.", "In HSE06-D3(BJ) the atoms' moments differ much from r²SCAN+rVV10's in the path's start."], "states": {"about": "All of these are r²SCAN+rVV10's, unless a key names another method. An atom's number is its place in the cell, and a bonded neighbour is any atom within about 1.3 times the sum of the covalent radii, which at a saddle can be a mere contact. Energies count from the surface before the step, with any arriving gas far away. An imaginary wavenumber is from DFT's curvature along a direction that the optimiser's model gave, so its size is a lower limit. Stiff vibrations are the harmonic ones above 1300 cm⁻¹, of the atoms around the reacting bonds alone. Atoms' moments are Hirshfeld's. A slab's gap and edges are those of the whole thin slab at its k-points, surface states and underside included, so they aren't the material's own. Those points omit Γ, so they can overstate even the slab's gap, and serve only to compare states. Where a molecule has no bound empty level, its LUMO is a state of its box. The dipole is the whole cell's, and is positive where its positive end is on top.", "in_order": [{"state": "the surface before the step", "is": "a minimum", "bonded_neighbours_Å": {"Se33": "W21 2.53, W20 2.53, W17 2.53", "Se34": "W22 2.53, W17 2.53, W18 2.53"}, "bader_charges_e": {"Se33": -0.59, "Se34": -0.59}, "gap_eV": {"r²SCAN+rVV10": 1.83, "HSE06-D3(BJ)": 2.18}, "band_edges_from_the_vacuum_eV": {"r²SCAN+rVV10": {"highest_filled": -5.4, "lowest_empty": -3.58}, "HSE06-D3(BJ)": {"highest_filled": -5.54, "lowest_empty": -3.36}}, "dipole_e_Å": 0.0}, {"state": "the arriving gas", "is": "a molecule of O₃", "lengths_Å": {"O49–O50": 1.27}, "bonded_neighbours_Å": {"O49": "O50 1.27", "O50": "O51 1.27, O49 1.27"}, "bader_charges_e": {"O49": -0.1, "O50": 0.21}, "moments_muB": {"molecule": 0.0, "O49": -0.34, "O51": 0.34}, "homo_lumo_gap_eV": {"r²SCAN+rVV10": 2.37, "HSE06-D3(BJ)": 4.42}}, {"state": "the path's start", "is": "a minimum", "energy_eV": -0.33, "lengths_Å": {"O49–O50": 1.27, "Se33–O49": 3.0, "Se34–O50": 4.56}, "bonded_neighbours_Å": {"Se33": "W20 2.52, W17 2.52, W21 2.52", "Se34": "W17 2.53, W22 2.53, W18 2.53", "O49": "O50 1.27", "O50": "O51 1.27, O49 1.27"}, "bader_charges_e": {"Se33": -0.52, "Se34": -0.57, "O49": -0.19, "O50": 0.18, "sum over the atoms from the gas": -0.2}, "gap_eV": {"r²SCAN+rVV10": 0.21, "HSE06-D3(BJ)": 0.8}, "dipole_e_Å": -0.2}, {"state": "the saddle", "is": "a saddle", "energy_eV": 0.36, "lengths_Å": {"O49–O50": 1.66, "Se33–O49": 1.96, "Se34–O50": 3.93}, "imaginary_wavenumber_per_cm": 535, "stiff_vibrations_per_cm": [1351], "bonded_neighbours_Å": {"Se33": "O49 1.96, W17 2.50, W21 2.50, W20 2.53", "Se34": "W17 2.53, W18 2.53, W22 2.53", "O49": "Se33 1.96", "O50": "O51 1.23"}, "bader_charges_e": {"Se33": -0.18, "Se34": -0.56, "O49": -0.52, "O50": 0.07, "sum over the atoms from the gas": -0.56}, "moments_muB": {"cell": 0.0, "O51": 0.41, "O50": 0.26, "O49": -0.24, "Se33": -0.14}, "gap_eV": {"r²SCAN+rVV10": 0.66, "HSE06-D3(BJ)": 1.32}, "dipole_e_Å": -0.34}, {"state": "the path's end", "is": "a minimum", "energy_eV": -1.48, "lengths_Å": {"O49–O50": 3.08, "Se33–O49": 1.65, "Se34–O50": 4.36}, "stiff_vibrations_per_cm": [1620], "bonded_neighbours_Å": {"Se33": "O49 1.65, W21 2.50, W17 2.50, W20 2.50", "Se34": "W17 2.53, W18 2.53, W22 2.53", "O49": "Se33 1.65", "O50": "O51 1.21"}, "bader_charges_e": {"Se33": 0.26, "Se34": -0.56, "O49": -0.96, "O50": 0.01, "sum over the atoms from the gas": -0.97}, "moments_muB": {"cell": 2.0, "O50": 1.01, "O51": 0.98}, "gap_eV": {"r²SCAN+rVV10": 1.76, "HSE06-D3(BJ)": 2.11}, "dipole_e_Å": -0.32}]}, "structures": {"about": "Positions in Å of the reacting groups and the atoms that hold them, with the vacuum along +z. The minima and saddles are r²SCAN+rVV10's. The slab is periodic in its plane, so two bonded atoms may be printed a cell apart.", "the path's start": "W17 0.00 1.91 7.67; W18 -1.65 4.76 7.67; W20 1.65 -0.96 7.67; W21 3.30 1.91 7.67; W22 1.65 4.76 7.67; Se33 1.64 0.95 9.31; Se34 0.00 3.81 9.34; O49 2.73 0.33 12.03; O50 2.73 1.58 12.24; O51 1.63 2.19 12.04", "the saddle": "W17 -0.02 1.92 7.65; W18 -1.65 4.76 7.65; W20 1.65 -0.98 7.65; W21 3.31 1.91 7.66; W22 1.65 4.76 7.65; Se33 1.64 0.96 9.26; Se34 0.00 3.82 9.33; O49 1.62 1.21 11.21; O50 2.33 2.38 12.14; O51 1.66 3.40 12.24", "the path's end": "W17 -0.06 1.94 7.61; W18 -1.64 4.77 7.63; W20 1.65 -1.02 7.61; W21 3.36 1.94 7.61; W22 1.65 4.76 7.63; Se33 1.65 0.96 9.14; Se34 0.00 3.81 9.30; O49 1.64 0.96 10.79; O50 2.44 3.12 12.84; O51 1.63 3.88 12.36"}, "notes_on_the_results": {"doubts": ["The total spin changes between the saddle and the path's end. The crossing between the spin states wasn't calculated, and may lie higher or slow the step.", "The program warned of the electronic state or energy of the path's end (uncompensated moments)."]}, "run_times": ["search for the step's paths with the learned potential PET-MAD and D3(BJ) (51 atoms): 513 s on 16 vCPUs (Intel Xeon).", "starts for a second search with the learned potential PET-MAD and D3(BJ) (51 atoms): 98 s on 8 vCPUs (AMD EPYC).", "searches for saddles and their ends with a learned potential, and not DFT (51 atoms): 43 s on one shared H100.", "single points on a second search's paths with the learned potential PET-MAD and D3(BJ) (51 atoms): 41 s on 4 vCPUs (AMD EPYC).", "r²SCAN+rVV10 relaxation, with the learned potential PET-MAD choosing the steps, 9 runs (48 to 51 atoms): 179 to 1,590 s each on 16 vCPUs (AMD EPYC 9755, Intel Xeon).", "r²SCAN+rVV10 single point, with a search for lower electronic states, 12 runs (48 to 51 atoms): 389 to 1,134 s each on 16 vCPUs (AMD EPYC 9755, Intel Xeon, Intel Xeon 6975P-C, Intel Xeon Platinum 8259CL).", "r²SCAN+rVV10 relaxation of a molecule in the DFT code, with the learned potential PET-MAD choosing the steps, 2 runs (3 atoms): 35 to 133 s each on 8 vCPUs (AMD EPYC).", "r²SCAN+rVV10 single point of a molecule in the DFT code, with a search for lower electronic states, 2 runs (3 atoms): 69 to 90 s each on 8 vCPUs (AMD EPYC).", "r²SCAN+rVV10 search for saddles and their ends in the DFT code, with the learned potential PET-MAD choosing the steps (51 atoms): 10,509 s on 16 vCPUs (Intel Xeon).", "rev-vdW-DF2 single point of a molecule in the DFT code, with a search for lower electronic states (3 atoms): 36 s on 8 vCPUs (AMD EPYC).", "RPBE single point of a molecule in the DFT code, with a search for lower electronic states (3 atoms): 18 s on 8 vCPUs (AMD EPYC).", "HSE06-D3(BJ) single point of a molecule in the DFT code, with a search for lower electronic states (3 atoms): 30 s on 8 vCPUs (AMD EPYC).", "rev-vdW-DF2 single point, with a search for lower electronic states (48 atoms): 94 s on 16 vCPUs (Intel Xeon).", "RPBE single point, with a search for lower electronic states (48 atoms): 84 s on 16 vCPUs (Intel Xeon).", "HSE06-D3(BJ) single point, with a search for lower electronic states (48 atoms): 1,027 s on 16 vCPUs (Intel Xeon).", "rev-vdW-DF2 single points on 3 structures in the DFT code, with a search for lower electronic states (51 atoms): 874 s on 16 vCPUs (Intel Xeon).", "RPBE single points on 3 structures in the DFT code, with a search for lower electronic states (51 atoms): 899 s on 16 vCPUs (Intel Xeon).", "HSE06-D3(BJ) single points on 3 structures in the DFT code, with a search for lower electronic states (51 atoms): 7,471 s on 16 vCPUs (Intel Xeon).", "r²SCAN+rVV10 force constants by finite differences in the DFT code, 4 runs (48 to 51 atoms): 452 to 4,261 s each on 16 vCPUs (AMD EPYC, Intel Xeon).", "r²SCAN+rVV10 force constants by finite differences in the DFT code (3 atoms): 182 s on 8 vCPUs (AMD EPYC)."]}